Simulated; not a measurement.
{"formula": "RbMoCl6", "space_group": "Cm", "property": "relaxed structure and formation energy", "method": {"name": "r²SCAN+U+rVV10 (U = 2.7 eV on Mo)", "program": "dft", "known_error": "On oxides and halides with a U in our tests, it missed measured formation enthalpies by 0.03 eV per atom and volumes by 2% on average. Its competing phases and elements may have used any of our builds. Put on one zero, their energies agreed within 0.13 meV per atom in nine of ten, but about one magnetic run in fifty ended in another state."}, "notes": ["A learned potential took the relaxation's first steps, and DFT finished it. No distortion of lower symmetry was looked for, except any that an order of spins or orbitals brings, so the crystal may be unstable against one.", "The hull is built from a list of measured and predicted phases of these elements, in the same method. Most of those were relaxed by a learned potential and then loosely by DFT, which in a few left the potential's cell as it was.", "The energies of the metals with a U, and of O₂, F₂ and Cl₂, each have a shift that is fitted to measured formation enthalpies.", "A label such as Cl1 counts that element's sites, in the structure's order.", "The formation energy is relative to bcc Rb, Mo's fitted energy and Cl₂'s fitted energy.", "Its gap is called direct or indirect in the zone of the magnetic cell, which is twice as large as the crystal's primitive cell and folds its bands.", "r²SCAN+U+rVV10 can choose the wrong magnetic order, or give one to a crystal that really has none.", "With a U, an order of the d orbitals can distort a crystal far more than it really does."], "caution": "Some of these results are doubtful; see the notes after them.", "values": {"formation_energy_eV_per_atom": -1.27, "energy_above_hull_meV_per_atom": 28, "band_gap_eV": 1.06, "gap_is_direct": false, "least_direct_gap_eV": 1.09, "density_g_per_cm3": 2.81, "volume_Å3_per_atom": 29.11, "magnetic_order": "antiferromagnetic", "kind_of_order_is_decided_in_this_method": true, "net_moment_μB_per_formula_unit": 0.0, "dimensions_of_bonding": 3, "is_polar": true, "nearest_neighbours_Å": {"Mo–Cl": 2.28, "Rb–Cl": 3.39}, "neighbours": {"Rb": "11 Cl at 3.39 to 3.64 Å", "Mo": "6 Cl (1 at 2.28, 1 at 2.32 and 4 at 2.36 Å) [MoCl₆ octahedron]", "Cl1": "1 Mo at 2.28 Å and 1 Rb at 3.64 Å", "Cl2": "1 Mo at 2.32 Å and 2 Rb at 3.61 Å", "Cl3": "1 Mo at 2.36 Å and 2 Rb at 3.39 and 3.41 Å", "Cl4": "1 Mo at 2.36 Å and 2 Rb at 3.41 and 3.42 Å"}, "lowest_mixture_of_other_formulas": [{"formula": "Rb2MoCl6", "space_group": "Fm-3m", "share_of_atoms": 0.562, "formation_energy_eV_per_atom": -1.708, "structure_is_by_analogy": true}, {"formula": "MoCl5", "space_group": "P-1", "share_of_atoms": 0.375, "formation_energy_eV_per_atom": -0.9, "structure_is_from": "the Materials Project"}, {"formula": "Cl2", "share_of_atoms": 0.062}], "energy_above_that_mixture_meV_per_atom": 28}, "structure": {"cell": {"a": 11.156, "b": 7.213, "c": 8.031, "beta": 133.89}, "sites": [["Rb", "2a", 0, 0, 0], ["Mo", "2a", 0.4746, 0, 0.6907], ["Cl", "2a", 0.45, 0, 0.3837], ["Cl", "2a", 0.4998, 0, 0.0023], ["Cl", "4b", 0.1813, 0.2675, 0.8745], ["Cl", "4b", 0.2678, 0.2317, 0.5133]], "relaxed_in": "r²SCAN+U+rVV10 (U = 2.7 eV on Mo)", "before_relaxation": {"source": "a calculated one, made by putting other elements into a structure from the Materials Project or the Crystallography Open Database and relaxing it with the learned potential PET-OMat", "space_group": "F-43m", "cell": {"a": 10.306}, "sites": [["Rb", "4a", 0, 0, 0], ["Mo", "4c", 0.25, 0.25, 0.25], ["Cl", "24g", 0.0224, 0.25, 0.25]]}}, "notes_on_the_results": {"notes": ["The crystal's relaxation began in space group F-43m with 8 atoms in the primitive cell, and didn't keep that symmetry.", "Another structure of this formula, one built by analogy with a form of CsWCl₆, in space group C2/c, lies 26 meV per atom below the crystal. That structure has a formation energy of −1.297 eV per atom and 26.0 Å³ per atom, and is listed with 16 atoms in its primitive cell. On its own mesh of k-points, that structure's gap is 0.8 eV in r²SCAN+U+rVV10 (a full calculation may find another magnetic order, and a gap that differs by about 1 eV).", "Occupations of the d shells' natural orbitals, out of 1 for each spin, with U = 2.7 eV on Mo: Mo, majority 0.98, 0.50, 0.46, 0.38 × 2 and minority 0.45 × 2, 0.29 × 2, 0.21.", "The electrons with a U may settle in several states, and this is the lowest that a search found in this cell. The orbitals with a U have less symmetry than the starting structure, and the atoms were free to follow.", "The gap in r²SCAN+U+rVV10 may be too narrow, but a U on Mo or W can also open a gap in a crystal that is really a metal."]}, "run_times": {"relaxation_and_ground_state": ["r²SCAN+U+rVV10 single point, 4 runs (8 atoms, spin-polarised): from 37 s to 86 s (both of those: 4×4×4 k-mesh) on 4 vCPUs (Intel Xeon), summing to 4.3 min.", "r²SCAN+U+rVV10 search for the lowest filling of the orbitals, 3 runs (spin-polarised, light settings): from 69 s (16 atoms, 8 k-points) to 5.0 min (8 atoms, 16 k-points) on 4 vCPUs (Intel Xeon), summing to 9.2 min.", "r²SCAN+U+rVV10 single point, 15 runs: from 12 s (8 atoms, 45 k-points, light settings) to 71 s (16 atoms, 32 k-points, spin-polarised, light settings) on 4 vCPUs (Intel Xeon), summing to 8.8 min.", "r²SCAN+U+rVV10 single point, 8 runs (spin-polarised): from 5 s (16 atoms, 36 k-points, light settings) to 58 s (16 atoms, 90 k-points) on 16 vCPUs, summing to 2.2 min.", "r²SCAN+U+rVV10 relaxation, 4 runs (8 atoms, spin-polarised): from 8 s (5×5×5 k-mesh, 5 steps) to 3.6 min (108 k-points, 23 steps) on 16 vCPUs, summing to 4.5 min.", "r²SCAN+U+rVV10 single point with band energies, 3 runs (16 atoms, 90 k-points, spin-polarised): from 37 s (bands at 110 k-points) to 78 s (bands at 99 k-points) on 16 vCPUs, summing to 3.1 min.", "Together these used 4.1 vCPU-hours."]}}